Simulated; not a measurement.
{"formula": "KSrMnBr6", "space_group": "P-31c", "property": "relaxed structure and formation energy", "method": {"name": "r²SCAN+U+rVV10 (U = 1.7 eV on Mn)", "program": "dft", "known_error": "On oxides and halides with a U in our tests, it missed measured formation enthalpies by 0.03 eV per atom and volumes by 2% on average. Its competing phases and elements may have used any of our builds. Put on one zero, their energies agreed within 0.13 meV per atom in nine of ten, but about one magnetic run in fifty ended in another state."}, "notes": ["A learned potential took the relaxation's first steps, and DFT finished it. No distortion of lower symmetry was looked for, except any that an order of spins or orbitals brings, so the crystal may be unstable against one.", "The hull is built from a list of measured and predicted phases of these elements, in the same method. Most of those were relaxed by a learned potential and then loosely by DFT, which in a few left the potential's cell as it was.", "The energies of the metals with a U, and of O₂, F₂ and Cl₂, each have a shift that is fitted to measured formation enthalpies.", "The states at the Fermi level are averaged over about 0.1 eV.", "The formation energy is relative to bcc K, fcc Sr (ferromagnetic in r²SCAN+rVV10, unlike the real metal; the moments lower that metal by about 8 meV per Sr atom), Mn's fitted energy and solid Br₂.", "Our list of phases has no other structure of this formula, so none was compared.", "r²SCAN+U+rVV10 can choose the wrong magnetic order, or give one to a crystal that really has none."], "caution": "Some of these results are doubtful; see the notes after them.", "values": {"formation_energy_eV_per_atom": -1.572, "energy_above_hull_meV_per_atom": 116, "band_gap_eV": 0.0, "states_at_fermi_level_per_eV_per_atom": 1.13, "unenhanced_sommerfeld_coefficient_mJ_per_K2_per_mol_of_atoms": 2.67, "density_g_per_cm3": 3.58, "volume_Å3_per_atom": 34.08, "magnetic_order": "ferromagnetic", "kind_of_order_is_decided_in_this_method": true, "net_moment_μB_per_formula_unit": 4.0, "dimensions_of_bonding": 3, "is_polar": false, "nearest_neighbours_Å": {"Mn–Br": 2.59, "Sr–Br": 3.03, "K–Br": 3.22}, "neighbours": {"K": "6 Br at 3.22 Å [KBr₆ octahedron, angles 85 to 95°]", "Sr": "6 Br at 3.03 Å [SrBr₆ octahedron, angles 74 to 97°]", "Mn": "6 Br at 2.59 Å [MnBr₆ octahedron]", "Br": "1 Mn at 2.59 Å, 1 Sr at 3.03 Å and 1 K at 3.22 Å"}, "lowest_mixture_of_other_formulas": [{"formula": "KSr2Br5", "space_group": "P2_1/c", "share_of_atoms": 0.444, "formation_energy_eV_per_atom": -2.334, "structure_is_from": "the Materials Project"}, {"formula": "MnBr2", "space_group": "P-3m1", "share_of_atoms": 0.333, "formation_energy_eV_per_atom": -1.259, "structure_is_from": "the Materials Project"}, {"formula": "KBr3", "space_group": "Pnma", "share_of_atoms": 0.222, "formation_energy_eV_per_atom": -1.036, "structure_is_by_analogy": true}], "energy_above_that_mixture_meV_per_atom": 116}, "structure": {"cell": {"a": 7.407, "c": 12.912}, "sites": [["K", "2b", 0, 0, 0], ["Sr", "2c", "1/3", "2/3", 0.25], ["Mn", "2d", "2/3", "1/3", 0.25], ["Br", "12i", 0.045, 0.3899, 0.6314]], "relaxed_in": "r²SCAN+U+rVV10 (U = 1.7 eV on Mn)", "before_relaxation": {"source": "a calculated one from the Alexandria database", "space_group": "P-31c", "cell": {"a": 7.449, "c": 13.879}, "sites": [["K", "2b", 0, 0, 0], ["Sr", "2c", "1/3", "2/3", 0.25], ["Mn", "2d", "2/3", "1/3", 0.25], ["Br", "12i", 0.0488, 0.392, 0.6402]]}}, "notes_on_the_results": {"notes": ["Through its 6 Br, Sr shares edges with 3 Mn. Through its 6 Br, Mn shares edges with 3 Sr. That count leaves out K.", "The Mn ions lie on a symmetry axis and, by a rough count from the net moment, may have their d level partly filled. Uniform strains that split it led to no clearly lower state, but no run started from a Jahn–Teller distortion that alternates from ion to ion. So r²SCAN+U+rVV10 could have missed a gap that needs such a distortion, or an order of the orbitals or charges.", "Occupations of the d shells' natural orbitals, out of 1 for each spin, with U = 1.7 eV on Mn: Mn, majority 1.00 × 3, 0.88 × 2 and minority 0.16 × 2, 0.04 × 3.", "The electrons with a U may settle in several states, and this is the lowest that a search found in this cell.", "The crystal comes out as a metal with its U, which suits insulators: a U favours moments, and an order of charges or orbitals that would open a gap can be missed."]}, "run_times": {"relaxation_and_ground_state": ["The learned potential PET-OMat, first guess at the structure, which DFT may not use (18 atoms): 6 s on 4 vCPUs (AMD EPYC).", "r²SCAN+U+rVV10 single point, 6 runs (18 atoms, 18 k-points, spin-polarised): 44 s to 4.5 min each on 4 vCPUs, summing to 17 min.", "r²SCAN+U+rVV10 single point, 6 runs (spin-polarised, light settings): from 24 s (36 atoms, 32 k-points) to 2.0 min (18 atoms, 48 k-points) on 16 vCPUs, summing to 4.8 min.", "r²SCAN+U+rVV10 search for the lowest filling of the orbitals, 2 runs (18 atoms, 2×2×2 k-mesh, spin-polarised, light settings): 32 s to 4.6 min each on 4 vCPUs.", "r²SCAN+U+rVV10 relaxation, 2 runs (18 atoms, 75 k-points, spin-polarised): 19 s (7 steps) and 22 s (2 steps) on 16 vCPUs.", "r²SCAN+U+rVV10 single point, 12 runs (spin-polarised): from 5 s (18 atoms, 32 k-points, light settings) to 27 s (36 atoms, 98 k-points) on 16 vCPUs, summing to 2.3 min.", "r²SCAN+U+rVV10 single point, 6 runs (18 atoms, 12 k-points, spin-polarised, light settings): 7 to 29 s each on 4 vCPUs (AMD EPYC), summing to 1.8 min.", "r²SCAN+U+rVV10 single point with band energies, 2 runs (18 atoms, 196 k-points, spin-polarised): 17 s (bands at 23 k-points) and 24 s (bands at 68 k-points) on 16 vCPUs (AMD EPYC).", "Together these used 3.9 vCPU-hours."]}}